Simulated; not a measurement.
{"formula": "BaSn2O3", "space_group": "C2/c", "property": "spin–orbit splittings at the band edges", "method": {"name": "r²SCAN with spin–orbit coupling", "program": "dft", "known_error": "In our tests on 11 semiconductors with no atom heavier than tellurium, r²SCAN's split-off energies were typically 5% under the measured ones (in Carrier and Wei, arXiv:cond-mat/0403409), while its gaps are usually too narrow, and its spin splittings have had only one test against measurement (Sakano et al., arXiv:1205.3005)."}, "notes": ["The bands, and so the gap, were made self-consistent with spin–orbit coupling, with no atom moved.", "The crystal has an inversion, which with time reversal keeps every level twofold, so no band's spins are split.", "Coordinates of k are in the reciprocal axes of the conventional cell.", "The remaining notes are on the crystal's structure and ground state.", "The gap in r²SCAN is typically 20 to 30% too narrow, by our tests."], "structure": {"cell": {"a": 5.691, "b": 10.82, "c": 8.151, "beta": 90.76}, "sites": [["Ba", "4e", 0, 0.0126, 0.25], ["Sn", "8f", 0.0064, 0.3239, 0.5066], ["O", "4e", 0, 0.6282, 0.25], ["O", "8f", 0.1342, 0.1419, 0.5191]], "relaxed_in": "r²SCAN", "starting_structure": "a calculated one from the Open Quantum Materials Database"}, "values": {"r²SCAN_gap_without_the_coupling_eV": 1.38, "r²SCAN_gap_with_the_coupling_eV": 1.37, "valence_top_at": "near k = (0.15, 0.01, 0.02)", "conduction_bottom_at": "zone-boundary point k = (0.5, 0.5, −0.5)", "valence_spin_splitting_meV": 0, "valence_spin_splitting_coefficient_α_eV_Å": 0, "conduction_spin_splitting_meV": 0, "conduction_spin_splitting_coefficient_α_eV_Å": 0}, "ground_state": {"method": "r²SCAN", "program": "dft", "energy_above_hull_meV_per_atom": 83, "magnetic_order": "none"}, "notes_on_the_results": {"notes": ["Without the coupling, neither edge is a threefold level that lies clear of the other bands, so no split-off energy is given."]}, "run_times": {"this_property": ["r²SCAN+SOC single point with band energies (12 atoms, 45 k-points, with a search for the band edges): 6.0 min on 16 vCPUs (Intel Xeon)."]}}